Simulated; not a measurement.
{"formula": "Li4TaN3", "space_group": "Ibca", "property": "spin–orbit splittings at the band edges", "method": {"name": "r²SCAN with spin–orbit coupling", "program": "dft", "known_error": "In our tests on 11 semiconductors with no atom heavier than tellurium, r²SCAN's split-off energies were typically 5% under the measured ones (in Carrier and Wei, arXiv:cond-mat/0403409), while its gaps are usually too narrow, and its spin splittings have had only one test against measurement (Sakano et al., arXiv:1205.3005)."}, "notes": ["The bands, and so the gap, were made self-consistent with spin–orbit coupling, with no atom moved.", "The crystal has an inversion, which with time reversal keeps every level twofold, so no band's spins are split.", "Coordinates of k are in the reciprocal axes of the conventional cell.", "The remaining notes are on the crystal's structure and ground state.", "The gap in r²SCAN is typically 20 to 30% too narrow, by our tests."], "structure": {"cell": {"a": 4.886, "b": 9.678, "c": 14.094}, "sites": [["Li", "8c", 0.093, 0, 0.25], ["Li", "8e", 0, 0.25, 0.2257], ["Li", "16f", 0.0239, 0.0354, 0.0854], ["Ta", "8e", 0, 0.25, 0.419], ["N", "8d", 0.25, 0.3659, 0], ["N", "16f", 0.1819, 0.1246, 0.8364]], "relaxed_in": "r²SCAN", "starting_structure": "a measured one from the Crystallography Open Database"}, "values": {"r²SCAN_gap_without_the_coupling_eV": 3.12, "r²SCAN_gap_with_the_coupling_eV": 3.12, "valence_top_at": "near k = (0.33, 0, 0)", "conduction_bottom_at": "Γ", "valence_spin_splitting_meV": 0, "valence_spin_splitting_coefficient_α_eV_Å": 0, "conduction_spin_splitting_meV": 0, "conduction_spin_splitting_coefficient_α_eV_Å": 0}, "ground_state": {"method": "r²SCAN", "program": "dft", "energy_above_hull_meV_per_atom": 0, "magnetic_order": "none"}, "notes_on_the_results": {"notes": ["Without the coupling, neither edge is a threefold level that lies clear of the other bands, so no split-off energy is given."]}, "run_times": {"this_property": ["r²SCAN+SOC single point with band energies (32 atoms, 45 k-points, with a search for the band edges over many further k-points): 19 s on 16 vCPUs (AMD EPYC)."]}}